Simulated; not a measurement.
{"formula": "AgGaCr2O8·2H2O", "space_group": "P-1", "property": "orbital make-up of the electronic states", "method": {"name": "r²SCAN, with Löwdin's projections of the states", "program": "our DFT code", "known_error": "In our tests on 61 crystals, our DFT code and VASP agreed within 0.05 eV on a centre and 1 point on a share nine times in ten, but another choice of orbitals often changes a share by 10 to 60% of itself, and typically moves a centre by 0.1 eV, or by 0.3 for an early metal's d and 0.7 for a metal's p."}, "notes": ["Our DFT code projects the states on free atoms' orbitals, made orthogonal by Löwdin's method, and our own script averages over energy, so counts and shares are approximate.", "A shell's centre is the mean energy of the middle 80% of its filled states, over all its element's atoms, and its marks are the means around their 10% and 90% points. Its count includes its share of the bonds, so a formally empty shell has one too.", "What a shell has below the lowest energy that is counted, as in the 2s bands of N, O and F, is left out, so its count can be short.", "Energies are from the valence-band top, and states are counted down to −12 eV, or −17 for Ga 4s. A shell may have gaps between its marks, so its centre is a mean and needn't be a level. Weight in a distant band can pull a mark far out, and the centre too.", "The shares of the highest filled and the lowest empty state are means over any states that are degenerate with them. Those within 0.3 eV can differ, since a flatter band nearby can outweigh that state.", "The rest of the states lies in shells that aren't named, such as most elements' outer s, or in no orbital, as between the atoms. Most metals' empty p shells aren't projected on, so their neighbours' counts and shares take in part of that weight.", "The remaining notes are on the crystal's structure and ground state.", "The gap in r²SCAN is typically 20 to 30% too narrow, by our tests."], "structure": {"cell": {"a": 5.423, "b": 5.892, "c": 7.229, "alpha": 111.58, "beta": 90.4, "gamma": 116.31}, "sites": [["Ag", "1a", 0, 0, 0], ["Ga", "1b", 0, 0, 0.5], ["Cr", "2i", 0.4036, 0.7718, 0.1964], ["O", "2i", 0.1694, 0.3977, 0.5665], ["O", "2i", 0.2401, 0.0713, 0.7417], ["O", "2i", 0.2721, 0.486, 0.2281], ["O", "2i", 0.2837, 0.9813, 0.3377], ["O", "2i", 0.3138, 0.7028, 0.9624], ["H", "2i", 0.2358, 0.4702, 0.464], ["H", "2i", 0.2551, 0.5367, 0.7072]], "relaxed_in": "r²SCAN", "starting_structure": "a calculated one from the Open Quantum Materials Database"}, "values": {"filled_shells": {"Ag 4d": {"electrons_per_atom": 9.8, "centre_eV": -1.36, "lower_mark_eV": -3.2, "upper_mark_eV": -0.4}, "Ga 4s": {"electrons_per_atom": 0.5, "centre_eV": -7.88, "lower_mark_eV": -7.9, "upper_mark_eV": -6.3}, "Ga 4p": {"electrons_per_atom": 0.7, "centre_eV": -5.7, "lower_mark_eV": -6.7, "upper_mark_eV": -3.3}, "Cr 3d": {"electrons_per_atom": 3.9, "centre_eV": -4.77, "lower_mark_eV": -5.7, "upper_mark_eV": -3.2}, "O 2p": {"electrons_per_atom": 4.8, "centre_eV": -3.61, "lower_mark_eV": -7.0, "upper_mark_eV": -1.6}, "H 1s": {"electrons_per_atom": 0.3, "centre_eV": -8.46, "lower_mark_eV": -9.0, "upper_mark_eV": -5.4}}, "shares_within_0.3_eV_of_the_valence_band_top_percent": {"Ag 4d": 59, "O 2p": 33, "Cr 3d": 5, "the rest": 3}, "shares_within_0.3_eV_of_the_conduction_band_bottom_percent": {"Cr 3d": 54, "O 2p": 34, "Ga 4s": 1, "Ga 4p": 1, "H 1s": 1, "the rest": 9}, "shares_of_the_highest_filled_state_percent": {"Ag 4d": 60, "O 2p": 33, "Cr 3d": 3, "the rest": 3}, "shares_of_the_lowest_empty_state_percent": {"Cr 3d": 53, "O 2p": 32, "Ga 4s": 3, "H 1s": 1, "Ag 4d": 1, "the rest": 10}}, "ground_state": {"method": "r²SCAN", "program": "our DFT code", "energy_above_hull_meV_per_atom": 0, "magnetic_order": "none"}, "run_times": {"this_property": ["Our DFT code, r²SCAN single point with density of states (18 atoms, 120 k-points, 1,296-point k-mesh for the density of states): 59 s on 16 vCPUs (Intel Xeon)."]}}